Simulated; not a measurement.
{"formula": "ZnB4O7", "space_group": "Cmcm", "property": "electric field gradients and quadrupole couplings", "method": {"name": "r²SCAN", "program": "dft", "known_error": "In our tests on 74 crystals, 83 quadrupole couplings of various elements lay typically 10% from the measured ones, and within 25% four times in five, though small ones can be far off."}, "notes": ["The gradients are for atoms at rest. Vzz is the tensor's principal value of largest size. A coupling is the size of eQVzz/h, for the isotope's tabulated quadrupole moment Q (Stone, IAEA, INDC(NDS)-0833, 2021). A site's number counts its element's sites in the structure's order.", "The remaining notes are on the crystal's structure and ground state.", "A real form can lie above another if it is made at high pressure or temperature. DFT can also misrank two forms, as r²SCAN puts rutile above anatase, and hcp Co above bcc.", "The gap in r²SCAN is typically 20 to 30% too narrow, by our tests."], "structure": {"cell": {"a": 10.813, "b": 6.482, "c": 5.163}, "sites": [["Zn", "4c", 0, 0.2336, 0.25], ["B", "8e", 0.2976, 0, 0], ["B", "8g", 0.1174, 0.8079, 0.25], ["O", "4c", 0, 0.9218, 0.25], ["O", "8g", 0.2203, 0.9759, 0.25], ["O", "16h", 0.1279, 0.317, 0.5219]], "relaxed_in": "r²SCAN", "starting_structure": "a calculated one from the Materials Project"}, "values": {"sites": {"Zn": {"Vzz_1e21_V_per_m2": 3.79, "asymmetry": 0.18, "isotope": "67Zn", "quadrupole_coupling_size_MHz": 11.2, "highest_NQR_line_MHz": 3.33}, "B1": {"Vzz_1e21_V_per_m2": -0.84, "asymmetry": 0.35, "Vzz_axis": "at 34° to its shortest bond (to O)", "isotope": "11B", "quadrupole_coupling_size_MHz": 0.828, "highest_NQR_line_MHz": 0.422}, "B2": {"Vzz_1e21_V_per_m2": 0.64, "asymmetry": 0.08, "Vzz_axis": "towards a neighbouring O", "isotope": "11B", "quadrupole_coupling_size_MHz": 0.632, "highest_NQR_line_MHz": 0.316}, "O1": {"Vzz_1e21_V_per_m2": -10.4, "asymmetry": 0.63, "isotope": "17O", "quadrupole_coupling_size_MHz": 6.44, "highest_NQR_line_MHz": 1.81}, "O2": {"Vzz_1e21_V_per_m2": -13.3, "asymmetry": 0.12, "isotope": "17O", "quadrupole_coupling_size_MHz": 8.26, "highest_NQR_line_MHz": 2.47}, "O3": {"Vzz_1e21_V_per_m2": -10.6, "asymmetry": 0.77, "isotope": "17O", "quadrupole_coupling_size_MHz": 6.55, "highest_NQR_line_MHz": 1.8}}}, "ground_state": {"method": "r²SCAN", "program": "dft", "energy_above_hull_meV_per_atom": 22, "magnetic_order": "none"}, "notes_on_the_results": {"notes": ["By Löwdin's projections, B1's p orbital along the axis of Vzz holds 0.60 electrons, and the two across it 0.57 each on average; B2's p orbital along the axis of Vzz holds 0.57 electrons, and the two across it 0.59 each on average. These counts move charge from anions to cations, so they compare only between sites with like neighbours, and to about 0.03 electron. So small an imbalance says little about the gradient.", "The remaining notes are on the crystal's structure and ground state.", "The crystal lies 22 meV per atom above another structure of this formula, one from the Materials Project in space group Pbca."]}, "run_times": {"this_property": ["r²SCAN single point with electric field gradients (24 atoms, 216 k-points): 14 s on 4 vCPUs (AMD EPYC).", "r²SCAN single point (24 atoms, 216 k-points): 10 s on 4 vCPUs (AMD EPYC).", "Together these used 96 vCPU-seconds."]}}